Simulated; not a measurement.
{"formula": "Au2O3", "space_group": "Fdd2", "property": "piezoelectric response", "method": {"name": "r²SCAN, from the Berry phases and stresses of strained cells, the Born charges and the vibrations at Γ, at 0 K", "program": "dft", "known_error": "In our tests of r²SCAN on three crystals like wurtzite, d₃₃ was 2 to 20% from the measured one, and a soft crystal's coefficients, or those whose electrons' and atoms' parts largely cancel, can be much further off."}, "notes": ["The coefficients are the independent ones of one domain, in Voigt's notation, with x along a and y in the plane of a and b. e is for a held strain, and d for a free crystal.", "The values leave out spin–orbit coupling.", "The remaining notes are on the crystal's structure and ground state.", "In our tests on compounds of Rh, Ir, Pd, Pt or Au with oxygen or a halogen, the gap in r²SCAN was typically 30 to 50% narrower than HSE06's, which may itself be too wide."], "values": {"largest_longitudinal_e_C_per_m2": 0.42, "largest_longitudinal_d_pC_per_N": 3.8, "largest_shear_d_pC_per_N": 8.1, "size_of_hydrostatic_d_pC_per_N": 1.4, "largest_longitudinal_g_mV_m_per_N": 43.4, "largest_thickness_coupling_k2_percent": 1.4, "largest_shear_thickness_coupling_k2_percent": 2.3, "largest_clamped_film_e31f_C_per_m2": 0.34, "largest_harvesting_figure_GPa": 2.1, "e_C_per_m2": {"e15": 0.3, "e24": -0.09, "e31": 0.43, "e32": 0.21, "e33": 0.11}, "d_pC_per_N": {"d15": 8.1, "d24": -1.9, "d31": 2.5, "d32": 0.6, "d33": -1.7}, "elastic_constants_GPa": {"C11": 212, "C12": 79.6, "C13": 87.6, "C22": 237, "C23": 77.1, "C33": 94.6, "C44": 48.3, "C55": 36.6, "C66": 66.2}}, "structure": {"cell": {"a": 10.534, "b": 12.867, "c": 3.911}, "sites": [["Au", "16b", 0.1167, 0.2045, 0], ["O", "8a", 0, 0, 0.0648], ["O", "16b", 0.0187, 0.3321, 0.1348]], "relaxed_in": "r²SCAN", "starting_structure": "a measured one from the Crystallography Open Database"}, "ground_state": {"method": "r²SCAN", "program": "dft", "energy_above_hull_meV_per_atom": 0, "magnetic_order": "none"}, "notes_on_the_results": {"notes": ["The longitudinal e is largest in size along (x, y, z) = (0.79, 0.00, 0.61), at +0.42 C/m². Of that, +0.21 comes from the electrons with the atoms held, and +0.21 from the atoms' shifts, to which the vibration at 614 cm⁻¹ (92% O, by kinetic energy) gives +0.43.", "A plate's most nearly longitudinal thickness vibration has a coupling k² of up to 1.4%, with the plate's normal along (x, y, z) = (0.64, 0.00, 0.77). Along it, the static permittivity with the cell held is 8.2, and the stiffness against stretching is 146 GPa. A shear thickness vibration's k² is up to 2.3%, with the normal along a.", "In a film that its substrate holds in the plane, the transverse coefficient e₃₁,f, which is the charge on its faces for a stretch in the plane, is up to 0.34 C/m² in size, with the film's normal along c. The harvesting figure e₃₁,f²/ε is up to 2.1 GPa, with the normal along c, where the film's relative permittivity is 6.1.", "In size, the largest longitudinal d is 3.8 pC/N, along (x, y, z) = (0.85, 0.00, 0.53). The largest voltage coefficient g of a plate with electrodes on its faces, which is d over the free crystal's permittivity, both along its normal, is 43.4 mV m/N, along (x, y, z) = (0.81, 0.00, 0.59). The largest shear coefficient of any cut is 8.1 pC/N in size, with the field along a, and the shear in a plane that contains the field. The hydrostatic coefficient, which is the polarisation that an equal pressure on all sides gives, is 1.4 pC/N in size. For a field along the polar axis, in whichever sense gives the larger result, the least of the three principal strain coefficients is −1.7 pC/N."]}, "run_times": {"this_property": ["r²SCAN DFPT Γ-point phonons, permittivity and Born charges with their ground state (10 atoms, 160 k-points, 640-point k-mesh for the field's response in a reduced basis): 6.2 min on 16 vCPUs (AMD EPYC).", "r²SCAN single point with Berry-phase polarisation (10 atoms, 9×9×9 k-mesh): 2.8 min on 4 vCPUs (Intel Xeon).", "r²SCAN single point with Berry-phase polarisation, 6 runs (10 atoms, 9×9×9 k-mesh): 20 to 32 s each on 16 vCPUs (AMD EPYC), summing to 2.4 min.", "Together these used 2.5 vCPU-hours."]}}